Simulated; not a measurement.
{"material": "amorphous Si₆₅Zr₂₀Al₁₅ oxide", "family": "silicate glasses and oxynitrides", "design": {"base": "Si", "second": "Al", "second_percent": 15, "third": "Zr", "third_percent": 20, "fourth": null, "fourth_percent": 0, "nitrogen": 0}, "nominal_atomic_percent": {"Al": 5.13, "O": 65.81, "Si": 22.22, "Zr": 6.84}, "method": "The learned potential PET-MAD-S 1.6 cooled 6 melts of about 101 atoms (starting temperature 3700 to 4400 K) at 82 to 97 K/ps, with its pressure corrected to DFT's, to 45% of their starting temperature, and then to 300 K in a few ps. r²SCAN+rVV10 then relaxed each glass's atoms and volume at 0 K. Springs kept the hot anions from pairing. So fast a quench leaves more disorder than a real glass has, and the composition may really crystallise or unmix. VASP then calculated the cells in r²SCAN+rVV10 at one k-point, without spin. A cell counts as relaxed if no force is over 0.15 eV/Å. A learned potential proposes how the ions follow a strain or a field, and directions in which it slides are pinned. That can leave one cell's modulus a fifth too high. The moduli are Voigt's averages, an upper bound. Neighbours are counted within 1.32 times the cation's usual distance to its three nearest anions, and their means are over the cations. The mean bond length averages each kind of bond's median. The formation energy is from the elements' crystals and molecules, whose runs had their own cutoff and k-meshes, with no correction. The electrons' responses are plain r²SCAN's. The spectrum is of independent electrons on a finer mesh, with the empty bands raised by HSE06's shift. Tauc's line is fitted where α is 30,000 to 200,000 per cm, and no gap is given where it ends well below the cells' lowest transitions. The index is at 633 nm, from ε∞ in a finite field, with that spectrum's dispersion.", "check_against_measurements": {"summary": "Against measurements on dense films and bulk glasses of oxides and oxynitrides, this method's mean error, and its root-mean-square error in a change, were: density 1% low and 5% (45 cases); Young's modulus 18% low and 21% (29 cases); index 1% high and 3% (34 cases); dielectric constant κ 3% low and 37% (76 cases); Tauc gap 13% low and 23% (31 cases, and 1 with no value). Over amorphous materials of all sorts, they were 1% high and 2% for 50 bond lengths, and 1% high and 13% for 53 coordination numbers. No formation energy or thermal conductivity was compared.", "properties": {"density": {"bar": "met", "least_change_taken_as_resolved": "12%"}, "Young's modulus": {"bar": "missed, with an error in a change of 21% (23% among films), against a bar of 11% and 64% for predicting no change", "least_change_taken_as_resolved": "26%"}, "refractive index": {"bar": "missed, with an error in a change of 4.1% among films, against a bar of 3.5% and 19% for predicting no change", "least_change_taken_as_resolved": "7%"}, "dielectric constant κ": {"bar": "missed, with an error in a change of 37% (45% among films), against a bar of 15% and 90% for predicting no change", "least_change_taken_as_resolved": "57%"}, "Tauc gap": {"bar": "missed, with an error in a change of 23%, against a bar of 9% and 39% for predicting no change", "least_change_taken_as_resolved": "26%"}, "mean bond length": {"bar": "missed, with an error in a change of 2.7% among films, against a bar of 2% and 22% for predicting no change", "least_change_taken_as_resolved": "4%"}, "mean coordination number": {"bar": "missed, with an error in a change of 13% (15% among films), against a bar of 10% and 69% for predicting no change", "least_change_taken_as_resolved": "17%"}}}, "density_g_per_cm3": {"mean": 2.865, "standard_error": 0.029, "cells": 6}, "youngs_modulus_gpa": {"mean": 73.104, "standard_error": 1.495, "cells": 3}, "refractive_index": {"mean": 1.614, "standard_error": 0.008, "cells": 4}, "static_dielectric_constant": {"mean": 6.0, "standard_error": 0.127, "cells": 4}, "tauc_gap_ev": {"mean": 5.686, "standard_error": 0.146, "cells": 4}, "mean_coordination": {"mean": 4.333, "standard_error": 0.033, "cells": 6}, "mean_bond_length_angstrom": {"mean": 1.761, "standard_error": 0.009, "cells": 6}, "formation_energy_ev_per_atom": {"mean": -3.087, "standard_error": 0.008, "cells": 6}, "reuss_lower_bound_on_youngs_modulus_gpa": 63.469, "neighbours": {"Al": {"O": {"number": 4.188, "median_distance_angstrom": 1.768}}, "O": {"Al": {"number": 0.337, "median_distance_angstrom": 1.768}, "Si": {"number": 1.349, "median_distance_angstrom": 1.622}, "Zr": {"number": 0.568, "median_distance_angstrom": 2.087}}, "Si": {"O": {"number": 4.007, "median_distance_angstrom": 1.622}}, "Zr": {"O": {"number": 5.512, "median_distance_angstrom": 2.087}}}, "spectrum": {"note": "Near and below the gap it includes the defect states that so fast a quench leaves.", "photon_energy_ev": [4.7, 5.2, 5.7, 6.2, 6.7, 7.2, 7.7, 8.2, 8.7], "epsilon_2": [0.0, 0.004, 0.021, 0.141, 0.446, 0.821, 1.294, 1.459, 1.541]}, "notes_on_the_results": {"remarks": ["Cell 3 gave no elastic constants. They came out unstable, which this method's noise can cause.", "Cell 4 gave no elastic constants. They came out unstable, which this method's noise can cause.", "Cell 6 gave no elastic constants. They came out unstable, which this method's noise can cause.", "HSE06's highest filled and lowest empty levels at Γ, which may be a defect's, lie 4.44, 5.11, 5.36, 5.55 eV apart in the cells. It puts the six levels on each side of the gap 1.21 eV further apart, on average, than r²SCAN does.", "Tauc's line is fitted to the cells' mean r²SCAN spectrum of independent electrons, raised by that much, where α is 30,000 to 200,000 cm⁻¹. α first reaches 10,000 cm⁻¹ at 5.95 eV and 100,000 cm⁻¹ at 6.80 eV.", "The cells' own indices are 1.619, 1.634, 1.609, 1.595, and those cells' mean density is 2.873 g/cm³."]}, "run_times": ["melt and quench on the learned potential PET-MAD-S 1.6 (with VASP's single points, to correct its pressure), 6 runs (99 to 102 atoms): 3,704 to 4,798 s each on 4 vCPUs (AMD EPYC, Intel Xeon).", "r²SCAN+rVV10 relaxation in VASP, 6 runs (99 to 102 atoms): 413 to 755 s each on 16 vCPUs (AMD EPYC, Intel Xeon).", "r²SCAN response to a field in VASP, 4 runs (100 to 102 atoms): 1,887 to 3,103 s each on 16 vCPUs (AMD EPYC).", "r²SCAN+rVV10 force constants in VASP, 4 runs (100 to 102 atoms): 625 to 980 s each on 16 vCPUs (AMD EPYC, Intel Xeon).", "r²SCAN+rVV10 elastic constants in VASP, 3 runs (99 to 102 atoms): 848 to 1,221 s each on 16 vCPUs (AMD EPYC).", "HSE06 levels in VASP, 4 runs (100 to 102 atoms): 187 to 243 s each on 16 vCPUs (AMD EPYC).", "r²SCAN optical spectrum in VASP, 4 runs (100 to 102 atoms): 669 to 919 s each on 16 vCPUs (AMD EPYC).", "r²SCAN response to a field in VASP (again, by damped steps, as the Born charges had missed their sum rule), 2 runs (100 atoms): 1,781 to 2,080 s each on 16 vCPUs (AMD EPYC).", "r²SCAN+rVV10 elastic constants in VASP, with no result, 3 runs: 1,124 to 1,208 s each on 16 vCPUs (AMD EPYC)."]}